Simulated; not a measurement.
{"formula": "Pd3S", "space_group": "Cmcm", "property": "optical response and colour of a metal", "method": {"name": "r²SCAN", "program": "dft", "known_error": "In our tests on 21 metals, its reflectance near 633 nm missed the measured one by 4 percentage points in the median, but by 19 to 28 in copper, TiN and AuAl₂, and in an earlier test by 38 in VN."}, "notes": ["The spectrum is that of independent particles, without local fields or spin–orbit coupling. The free electrons' damping isn't calculated, but taken as 0.1 eV. The transitions between bands are smeared by 0.1 eV, and their lifetimes, which would smooth peaks and dips, are left out.", "A reflectance is a flat surface's at normal incidence, and the colour is that of its mirror reflection in daylight. They and ε are means over polarisations. The film is free-standing and has that mean ε, and the sunlight is AM1.5G. The sphere is far smaller than the wavelength, and a value for a range is a mean over photon energy. The dip is the lowest clear local minimum from 390 to 750 nm, and its place is only rough.", "The lowest plasmon is taken as the first energy at which ε₁ rises through zero with an ε₂ under 2, or under 5 if that zero is sharp. The strongest peak of energy loss can lie far higher. Over 8 eV ε₁ often grazes zero, so the plasmon can be many eV wide, and another zero could have counted. Its energy hasn't been tested against measurement."], "structure": {"cell": {"a": 7.357, "b": 5.352, "c": 6.411}, "sites": [["Pd", "4a", 0, 0, 0], ["Pd", "8g", 0.1942, 0.3452, 0.25], ["S", "4c", 0, 0.6919, 0.25]], "relaxed_in": "r²SCAN", "starting_structure": "a calculated one from the Materials Project"}, "values": {"unscreened_plasma_energy_of_free_electrons_eV": 2.83, "least_unscreened_plasma_energy_over_polarisations_eV": 2.21, "polarisation_of_plasmon_and_onset": "along a", "lowest_plasmon_eV": 17.17, "interband_onset_eV": null, "reflectance_percent": {"450 nm": 39, "550 nm": 46, "633 nm": 58, "650 nm": 59}, "permittivity_at_633_nm": {"ε1": -6.4, "ε2": 14}, "dip_in_reflectance": {"wavelength_nm": 490, "reflectance_percent": 36}, "interband_ε2": {"0.5 eV": 60, "0.75 eV": 36, "1 eV": 25, "1.25 eV": 33, "1.5 eV": 31, "2 eV": 13, "3 eV": 11, "5 eV": 5.9}, "plasmonic_quality_−ε1/ε2_at_633_nm": 0.46, "colour_CIELAB": {"L*": 74, "a*": 8, "b*": 10, "C*": 13}, "sunlight_absorbed_by_an_opaque_piece_percent": 45, "daylight_through_a_10_nm_film_percent": 40, "width_of_hyperbolic_range_eV": 0.0, "absorption_of_a_small_sphere_in_water_um2_per_um3": {"400 to 700 nm": 21, "700 to 1350 nm": 5.0}, "mean_interband_ε2_from_800_to_2500_nm": 36}, "ground_state": {"method": "r²SCAN", "program": "dft", "energy_above_hull_meV_per_atom": 0, "magnetic_order": "none"}, "notes_on_the_results": {"notes": ["The free electrons' plasma energy is 2.83 eV (3.6 along a, 2.2 along b and 2.4 along c). The plasmon is given for light polarised along a, where the crystal conducts best. That polarisation's ε₁ first rises through zero at 1.06 eV, but with an ε₂ of 28 that is too damped to count as a plasmon. The lowest zero that is sharp, or has little loss, is the plasmon at 17.17 eV.", "Up to 8 eV, the mean ε₂ of the transitions between bands has local peaks of 36 at 1.4 eV and 10 at 2.9 eV. For light polarised along a, the ε₂ of the transitions between bands is already over 1 at 0.3 eV, the lowest energy that is looked at, so no onset is given. A clear window, in which it stays under 1 just above the plasmon, is looked for only where the plasmon lies under 5 eV.", "At 633 nm, by axis, ε is −8.9 + 13i along a, −8.4 + 18i along b and −2.0 + 11i along c. Depending on the polarisation, it reflects 64% along a, 63% along b and 48% along c, a contrast of 16 points.", "Between 0.5 and 5 eV, a small sphere of it in water absorbs with its most prominent peak at 2.36 eV, where its cross-section for each volume is 25 μm² per μm³ and ε is −1.9 + 8.4i for the polarisation that absorbs most. By 5 eV that cross-section has risen further, to 63. The sphere's plasmon needs ε₁ near −3.5 and a small ε₂.", "From 3.53 eV to 4.83 eV, ε₁ is negative for one polarisation and positive for another, and that is the widest of several such stretches. But to count as hyperbolic it has to be larger in size than ε₂ in both, and no such range is 0.05 eV wide. Within that stretch it comes nearest at 3.96 eV, where ε is −1.6 + 9.0i along a, −0.10 + 7.8i along b and 1.8 + 7.5i along c."]}, "run_times": {"this_property": ["r²SCAN single point with independent-particle optics (8 atoms, 480 k-points, 69 empty bands): 73 min on 4 vCPUs (AMD EPYC)."]}}